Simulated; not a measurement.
{"formula": "Sr2Pd4Sn3Si", "space_group": "P-4m2", "property": "optical response and colour of a metal", "method": {"name": "r²SCAN", "program": "dft", "known_error": "In our tests on 21 metals, its reflectance near 633 nm missed the measured one by 4 percentage points in the median, but by 19 to 28 in copper, TiN and AuAl₂, and in an earlier test by 38 in VN."}, "notes": ["The spectrum is that of independent particles, without local fields or spin–orbit coupling. The free electrons' damping isn't calculated, but taken as 0.1 eV. The transitions between bands are smeared by 0.1 eV, and their lifetimes, which would smooth peaks and dips, are left out.", "A reflectance is a flat surface's at normal incidence, and the colour is that of its mirror reflection in daylight. They and ε are means over polarisations. The film is free-standing and has that mean ε, and the sunlight is AM1.5G. The sphere is far smaller than the wavelength, and a value for a range is a mean over photon energy.", "The lowest plasmon is taken as the first energy at which ε₁ rises through zero with an ε₂ under 2, or under 5 if that zero is sharp. The strongest peak of energy loss can lie far higher. Over 8 eV ε₁ often grazes zero, so the plasmon can be many eV wide, and another zero could have counted. Its energy hasn't been tested against measurement."], "structure": {"cell": {"a": 4.56, "c": 10.67}, "sites": [["Sr", "2g", 0, 0.5, 0.2544], ["Pd", "1a", 0, 0, 0], ["Pd", "1b", 0.5, 0.5, 0], ["Pd", "2g", 0, 0.5, 0.6179], ["Sn", "1c", 0.5, 0.5, 0.5], ["Sn", "2g", 0, 0.5, 0.872], ["Si", "1d", 0, 0, 0.5]], "relaxed_in": "r²SCAN", "starting_structure": "a calculated one from the Alexandria database"}, "values": {"unscreened_plasma_energy_of_free_electrons_eV": 4.99, "least_unscreened_plasma_energy_over_polarisations_eV": 3.37, "polarisation_of_plasmon_and_onset": "across c", "lowest_plasmon_eV": 11.93, "interband_onset_eV": null, "reflectance_percent": {"450 nm": 50, "550 nm": 66, "633 nm": 72, "650 nm": 73}, "permittivity_at_633_nm": {"ε1": -11, "ε2": 9.0}, "interband_ε2": {"0.5 eV": 47, "0.75 eV": 63, "1 eV": 34, "1.25 eV": 27, "1.5 eV": 18, "2 eV": 8.3, "3 eV": 4.2, "5 eV": 7.1}, "plasmonic_quality_−ε1/ε2_at_633_nm": 1.2, "colour_CIELAB": {"L*": 85, "a*": -1, "b*": 16, "C*": 16}, "sunlight_absorbed_by_an_opaque_piece_percent": 31, "daylight_through_a_10_nm_film_percent": 46, "width_of_hyperbolic_range_eV": 0.0, "absorption_of_a_small_sphere_in_water_um2_per_um3": {"400 to 700 nm": 39, "700 to 1350 nm": 4.0}, "mean_interband_ε2_from_800_to_2500_nm": 39}, "ground_state": {"method": "r²SCAN", "program": "dft", "energy_above_hull_meV_per_atom": 57, "magnetic_order": "none"}, "notes_on_the_results": {"notes": ["The free electrons' plasma energy is 4.99 eV (5.6 across c and 3.4 along c). The plasmon is given for light polarised across c, where the crystal conducts best. That polarisation's ε₁ first rises through zero at 3.38 eV, but with an ε₂ of 5.0 that is too damped to count as a plasmon. With such a loss a zero counts only if its width is under a fifth of its energy, and this one's width is more than that energy. The lowest zero that is sharp, or has little loss, is the plasmon at 11.93 eV.", "Up to 8 eV, the mean ε₂ of the transitions between bands has local peaks of 70 at 0.7 eV and 7.2 at 4.9 eV. For light polarised across c, the ε₂ of the transitions between bands is already over 1 at 0.3 eV, the lowest energy that is looked at, so no onset is given. A clear window, in which it stays under 1 just above the plasmon, is looked for only where the plasmon lies under 5 eV.", "Between 0.5 and 5 eV, a small sphere of it in water absorbs with its most prominent peak at 2.80 eV, where its cross-section for each volume is 68 μm² per μm³ and ε is −2.7 + 3.5i. The sphere's plasmon needs ε₁ near −3.5 and a small ε₂.", "From 7.28 eV to 8 eV, the highest that is looked at, ε₁ is negative for one polarisation and positive for another, and that is the widest of several such stretches. But to count as hyperbolic it has to be larger in size than ε₂ in both, and no such range is 0.05 eV wide. Within that stretch it comes nearest at 7.44 eV, where ε is −0.27 + 4.1i across c and 0.21 + 3.4i along c."]}, "run_times": {"this_property": ["r²SCAN single point with independent-particle optics (10 atoms, 256 k-points, 128-point k-mesh for the optics, 166 bands, k·p interpolation between the k-points): 2.2 min on 4 vCPUs (AMD EPYC)."]}}